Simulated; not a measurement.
{"formula": "BaCaAsH", "space_group": "P6_3mc", "property": "spin–orbit splittings at the band edges", "method": {"name": "r²SCAN with spin–orbit coupling", "program": "dft", "known_error": "In our tests on 11 semiconductors with no atom heavier than tellurium, r²SCAN's split-off energies were typically 5% under the measured ones (in Carrier and Wei, arXiv:cond-mat/0403409), while its gaps are usually too narrow, and its spin splittings have had only one test against measurement (Sakano et al., arXiv:1205.3005)."}, "notes": ["The bands, and so the gap, were made self-consistent with spin–orbit coupling, with no atom moved.", "Coordinates of k are in the reciprocal axes of the conventional cell.", "The remaining notes are on the crystal's structure and ground state.", "The gap in r²SCAN+rVV10 is typically 20 to 30% too narrow, by our tests."], "values": {"r²SCAN_gap_without_the_coupling_eV": 1.99, "r²SCAN_gap_with_the_coupling_eV": 1.94, "valence_top_at": "near k = (0.12, 0.1, 0)", "conduction_bottom_at": "M", "valence_spin_splitting_meV": 78, "conduction_spin_splitting_meV": 0, "conduction_spin_splitting_coefficient_α_eV_Å": "under 0.05"}, "structure": {"cell": {"a": 4.846, "c": 10.98}, "sites": [["Ba", "2b", "1/3", "2/3", 0], ["Ca", "2a", 0, 0, 0.2447], ["As", "2b", "1/3", "2/3", 0.6844], ["H", "2a", 0, 0, 0.4522]], "relaxed_in": "r²SCAN+rVV10", "starting_structure": "a calculated one from the Alexandria database"}, "ground_state": {"method": "r²SCAN+rVV10", "program": "dft", "energy_above_hull_meV_per_atom": 40, "magnetic_order": "none"}, "notes_on_the_results": {"notes": ["Without the coupling, neither edge is a threefold level that lies clear of the other bands, so no split-off energy is given.", "Spins at the valence edge: the band's two branches lie 78 meV apart. The edge is a valley away from the k-points at which time reversal makes them meet, so it has no linear coefficient. Of such points the band comes nearest to the edge at M, 85 meV lower, near which its branches part by 2αk, with α of 0.07 eV Å along [0 1 0], under 0.05 along [2 1 0], and next to nothing at right angles to both.", "Spins at the conduction edge: the band's two branches lie within 1 meV of each other. Near M they have no splitting that is linear in k, or one with a coefficient under 0.05 eV Å. The fit gives about 0.036, which is too small to be resolved here."]}, "run_times": {"this_property": ["r²SCAN single point, 2 runs (8 atoms): 8 s (75 k-points) and 15 s (256 k-points) on 4 vCPUs (Intel Xeon).", "r²SCAN single point with band energies, 3 runs (8 atoms, 75 k-points): from 12 s (bands at 24 k-points) to 23 s (bands at 10 k-points) on 4 vCPUs (Intel Xeon), summing to 51 s.", "r²SCAN+SOC single point with band energies (8 atoms, 75 k-points, with a search for the band edges over many further k-points): 36 s on 16 vCPUs (Intel Xeon).", "Together these used 15 vCPU-minutes."]}}